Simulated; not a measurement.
{"formula": "Na8SnSb4", "space_group": "Fd-3m", "property": "vacancy", "of": {"defect": "Na vacancy", "site": ["Na", "16c", 0, 0, 0], "charge": 0}, "method": {"name": "r²SCAN+rVV10 supercell, relaxed in a fixed cell", "program": "dft", "known_error": "In 25 pure metals the vacancy's energy was 0.3 eV from the measured one on average and up to 1.1 eV off, and five vacancies other than O's in compounds with a gap were 0.2 to 1.1 eV too low; no alloy or metallic compound was checked, and of magnetic compounds only two oxides, whose O vacancies were 0.3 and 0.9 eV too high."}, "notes": ["It is in a supercell of 78 atoms that repeats every 10.4 Å.", "In the compound the chemical potential of Na is at most its element's, and wherever it is lower, the vacancy costs less by as much.", "This functional tends to spread holes that may really be localised, with a distortion and a deep level, and no starting structure was made to localise a single one.", "Only the neutral defect was calculated, though in a crystal with a gap a charged one may cost less.", "An element's sites are numbered in the order in which the structure lists them.", "The values leave out spin–orbit coupling.", "The remaining notes are on the crystal's structure and ground state.", "With spin–orbit coupling a gap in r²SCAN+rVV10 is usually too narrow, so it needn't be nearer the real one than the gap without."], "caution": "The crystal's structure or ground state is in some doubt; see the notes after the results.", "structure": {"origin_choice": 2, "cell": {"a": 14.717}, "sites": [["Na", "16c", 0, 0, 0], ["Na", "48f", 0.3963, 0.125, 0.125], ["Sn", "8a", 0.125, 0.125, 0.125], ["Sb", "32e", 0.2366, 0.2366, 0.2366]], "relaxed_in": "r²SCAN+rVV10", "starting_structure": "a measured one from the Crystallography Open Database"}, "values": {"formation_energy_with_its_atom_put_in_its_element_eV": 1.46, "the_same_with_no_atom_moved_eV": 1.75, "element_as": "bcc Na (space group Im-3m)", "change_of_net_moment_muB": null}, "ground_state": {"method": "r²SCAN+rVV10", "program": "dft", "energy_above_hull_meV_per_atom": 0, "magnetic_order": "none"}, "notes_on_the_results": {"notes": ["Of the sites that DFT relaxed, the cheapest is Na1.", "Relaxing moves the nearest atoms: 2 Sn by 0.20 Å inwards; 6 Na by 0.15 Å inwards on average; 6 Sb by 0.06 Å outwards.", "It has no moment in this cell, where both spins share an odd number of electrons equally, though a lone vacancy would have at least one unpaired. The crystal's gap in r²SCAN+rVV10 is 0.46 eV, and the vacancy leaves 1.0 holes in the valence band or near it.", "A learned potential (PET-OMat) gave DFT its first guesses, and found no other low minimum by pushing the atoms around this vacancy. Also relaxed: Na2, 0.45 eV higher (its largest move is Na's 0.54 Å).", "The remaining notes are on the crystal's structure and ground state.", "The ground state's band edges weren't searched for again with spin–orbit coupling, so its gap with that may be too wide.", "In r²SCAN+rVV10, a gap as narrow as this crystal's is often half the real one, or less."]}, "run_times": {"this_property": ["The learned potential PET-OMat, relaxations of a supercell with a vacancy (77 atoms, 2 defect positions): 79 s on 16 vCPUs (AMD EPYC).", "r²SCAN+rVV10 relaxation in a fixed cell, 4 runs (9 k-points): from 39 s (77 atoms, 4 steps) to 1.8 min (77 atoms, 6 steps) on 16 vCPUs (AMD EPYC), summing to 4.3 min.", "r²SCAN+rVV10 single point, 9 runs (77 atoms): from 29 s (9 k-points) to 2.4 min (9 k-points, spin-polarised) on 16 vCPUs (AMD EPYC), summing to 12 min.", "r²SCAN+rVV10 single point, 2 runs (26 atoms): 16 s (3×3×3 k-mesh) and 33 s (48 k-points) on 4 vCPUs (AMD EPYC).", "Together these used 4.7 vCPU-hours.", "Its runs, timed or not, include those on the perfect crystal, but not any shared ones behind its element's energy."]}}